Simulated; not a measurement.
{"formula": "CaBr2·6H2O", "space_group": "P321", "property": "point defect", "of": {"defect": "Se on Br's site"}, "method": {"name": "DD-RSH-CAM supercell at one k-point, with the atoms held where r²SCAN+rVV10 left them after a search in PBEsol, and corrected for its size", "program": "VASP 6.6.1, with our DFT code for the band gap and the permittivities, and pydefect 0.10.1 for the correction", "known_error": "Four deep acceptors' levels were 0.4 to 1.2 eV deeper than measured."}, "notes": ["Charges from +1 to −1 were calculated, in a supercell of 126 atoms whose images lie 11.2 Å apart. There, at one mean-value k-point, away from Γ, VASP relaxed ten defect structures with PBEsol, and then, with r²SCAN+rVV10, the best at each charge that the defect held. A relaxation stops, often at its first step in the second functional, once it is predicted to gain under 4 meV more in the first or 8 meV in the second, and that gain is counted. One that runs out of steps may have up to 50 meV left. The size correction (after Kumagai and Oba) uses a static permittivity of 5.4 to 9.3 by axis.", "Only the nearest neighbours are listed, so longer bonds may be left out.", "In our tests on nine oxides of Zn, Cd or main-group metals, DD-RSH-CAM's gap was always wider than the measured one, by 0.7 eV on average. So this gap may be too wide, and levels may lie nearer one edge or both than is given.", "The remaining notes are on the crystal's structure and ground state.", "The gap in r²SCAN+rVV10 is typically 20 to 30% too narrow, by our tests."], "caution": "Some of these results are doubtful; see the notes after them.", "structure": {"cell": {"a": 8.053, "c": 3.903}, "sites": [["Ca", "1a", 0, 0, 0], ["O", "3e", 0.3015, 0, 0], ["O", "3f", 0.7952, 0, 0.5], ["H", "6g", 0.0968, 0.4229, 0.0984], ["H", "6g", 0.1097, 0.7759, 0.5286], ["Br", "2d", "1/3", "2/3", 0.4447]], "relaxed_in": "r²SCAN+rVV10", "starting_structure": "a measured one from the Crystallography Open Database"}, "values": {"host_band_gap_eV": 7.51, "stable_charges": [1, 0, -1], "transition_levels": [{"charges": "+1/0", "above_valence_band_eV": 2.84, "below_conduction_band_eV": 4.67}, {"charges": "0/-1", "above_valence_band_eV": 3.76, "below_conduction_band_eV": 3.75}]}, "ground_state": {"method": "r²SCAN+rVV10", "program": "our DFT code", "energy_above_hull_meV_per_atom": 0, "magnetic_order": "none"}, "notes_on_the_results": {"notes": ["VASP then ran DD-RSH-CAM on three of the defect's structures and on the perfect cell, with the atoms held. Those are the states that were stable in r²SCAN or might become so, and the hybrid hasn't tested any other charge. The valence-band top is the perfect cell's highest level, moved by r²SCAN's step from its k-point to the true top, and the gap of 7.5 eV is DD-RSH-CAM's by our DFT code. DD-RSH-CAM's share of exact exchange falls from 100% at short range to 39% at long range, which is the inverse of the crystal's electronic permittivity, and is half way between at 0.4 Å.", "As the Fermi level rises through the gap, the defect's charge goes from +1 to 0, then −1. (+1/0) lies 2.84 eV above the valence-band top and 4.67 eV below the conduction-band bottom. (0/−1) lies 3.76 eV above the valence-band top and 3.75 eV below the conduction-band bottom.", "Counting from the valence-band top, the study from r²SCAN+rVV10's energies, in HSE06's gap of 5.4 eV, has (+1/0) at 1.49 eV; (0/−1) at 2.24 eV. That puts (+1/0) 3.88 eV and (0/−1) 3.13 eV below HSE06's conduction-band bottom.", "At a charge of −1, it has 9 H at 2.26 to 2.43 Å, where Br had 6 H at 2.36 to 2.39 Å, and 3 H atoms have moved 0.8 Å towards the defect's site. At a charge of 0, with one unpaired electron and 88% of the atoms' spin on one Se, it has 6 H at 2.34 to 2.39 Å, where Br had 6 H at 2.36 to 2.39 Å. At a charge of +1, it has 6 H at 2.36 to 2.46 Å and 2 Br at 2.57 to 2.80 Å, where Br had 6 H at 2.36 to 2.39 Å, and lies 0.4 Å off the site, and one Br atom has moved 1.7 Å towards the defect's site.", "At a charge of −1, DD-RSH-CAM leaves a force of 0.8 eV/Å, net of any in the perfect cell, on an atom, so that state might gain up to some tenths of an eV by relaxing.", "At a charge of +1 at least one starting structure didn't settle, or rearranged the whole cell, and is left out.", "The remaining notes are on the crystal's structure and ground state.", "Its volume ends 5% smaller than in the measured structure from which it began. The calculation leaves out thermal and zero-point expansion."]}, "run_times": {"this_property": ["Our DFT code, r²SCAN DFPT permittivity and Born charges with their ground state (21 atoms, 45 k-points, further k-points of its own for the field's response): 13 s on 16 vCPUs (Intel Xeon).", "Our DFT code, RPA@r²SCAN dielectric matrix at one q-point with its ground state (21 atoms, 2 k-points, 914 empty bands, 150 eV screening cutoff): 17 s on 16 vCPUs (AMD EPYC).", "Our DFT code, DD-RSH-CAM single point (21 atoms, 36 k-points): 31 s on 16 vCPUs (AMD EPYC).", "Our DFT code, r²SCAN single point, 2 runs (21 atoms): 8 s (45 k-points) and 10 s (250 k-points) on 4 vCPUs (AMD EPYC).", "Our DFT code, r²SCAN single point with band energies (21 atoms, 45 k-points, bands at 71 k-points): 7 s on 16 vCPUs (AMD EPYC).", "Our DFT code, r²SCAN single point with band energies (21 atoms, 45 k-points, bands at 4 k-points): 9 s on 4 vCPUs (AMD EPYC).", "Our DFT code, HSE06 single point (21 atoms, 36 k-points): 20 s on 16 vCPUs (Intel Xeon).", "Our DFT code, r²SCAN single point with band energies (21 atoms, 128 k-points, bands at 4 k-points): 12 s on 4 vCPUs (AMD EPYC).", "Our DFT code, r²SCAN DFPT Γ-point phonons, permittivity and Born charges with their ground state (21 atoms, 45 k-points, further k-points of its own for the field's response): 29 s on 16 vCPUs (AMD EPYC).", "pydefect, finite-size charge corrections, 12 runs: 2 to 4 s each on 4 vCPUs, summing to 32 s.", "Its runs, timed or not, include those on the perfect crystal, and the semilocal search for the defect's structures."]}}